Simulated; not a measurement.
{"compound": "Ga3(CH4N)3H6", "formula": "C3H18Ga3N3", "g_per_mol": 305.4, "ligands_with_charges_guessed_from_their_bond_lengths": {"CH4N": "C[NH-], bound by 1 N to 2 metal atoms", "H": "[H-], bound by 1 H"}, "crystal": "The start is a measured structure (at 150 K, Marchant et al., 2005, doi:10.1039/b508057f; COD 7000101). As it's used here, it's in Pna2_1 and is made of molecules, with 4 C3H18Ga3N3 in a primitive cell.", "method": "Plane-wave PAW DFT in VASP 6.6.1, at 520 eV, without spin–orbit coupling. rev-vdW-DF2 relaxed the crystal, with its cell and in its starting symmetry unless a mode at Γ proved clearly unstable, and the free molecule. r²SCAN-D4, r²SCAN+rVV10 and, in all but the dearest crystals, PBE0-D4 are single points on those structures. The compound is taken to stay this crystal and to evaporate whole: melting, other crystal forms, the loss of a ligand and decomposition weren't calculated, so a value doesn't show that it can be sublimed. Each molecule is in a cube that keeps it over 9 Å from its images, with a dipole correction. The crystal's k-mesh is 3×2×1 for its energies, in a primitive cell of 5.3×8.6×24.5 Å, and repeats over at least 10.5 Å for its relaxation. PBE0's exact exchange is cut off at 7 Å in both phases. No other size of molecule was tried in the vapour. Its vibrations weren't calculated, so it has no vapour pressure, and the crystal's stability is untested.", "known_errors": ["In a check against measurements, rev-vdW-DF2 met our marks for enthalpies and temperatures, but missed our mark for changes between like compounds. They're mostly halides, carbonyls, cyclopentadienyls and β-diketonates, with no amide or alkoxide. Some vibrations, single points and gases' shapes were redone after its first scores.", "On 69 measured crystals the enthalpy's mean error was 13% in rev-vdW-DF2, 13% in r²SCAN-D4, 19% in r²SCAN+rVV10 and 11% in PBE0-D4, with biases of +8%, +3%, +17% and +3%. Part of that is the measurements', as two of one compound differ by 13% on average, in the 39 that have several. In rev-vdW-DF2 the change between 92 like pairs was off by 14 kJ/mol (81% of its mean size), with the right sign in 40 of the 53 changes of 10 kJ/mol or more.", "On 29, the kelvins at which a measured pressure is reached were off by 8%, 12%, 8% and 12%, in that order of methods, and the pressures by a mean 1.0, 1.6, 1.0 and 1.7 powers of ten. For the 16 metal-organics, hypothetical packings included, log10 of the calculated pressure over the measured one averaged +1.2, +1.9, +0.1 and +2.4, and 9 M(acac)3's entropies of sublimation were 12 to 20% too high, which r²SCAN+rVV10's high enthalpies offset.", "Hypothetical packings were off by 24% in 25 enthalpies and 15% in 6 temperatures, in rev-vdW-DF2. The worst temperature, ZrBr4's, was off by -44%.", "A second DFT program, our DFT code, repeated 44 early crystals' static energies on the same structures. It differed by a mean 1.5% in r²SCAN+rVV10, but was always lower in rev-vdW-DF2: by 4 to 7% for compounds with carbon, and by up to 18% for halides.", "In small crystals, 680 eV (six tested) or finer grids (five) moved the static energies by 0.6% at most. Another 3 Å on the least vacuum and the mesh's least repeat (eleven) moved them by up to 0.3%, or 2% in SbI3. A larger cell for the vibrations moved six crystals' entropies by up to 1.6%, and their lowest optical modes by up to 7%, but in 39 whose first cell had forces of over 0.04 eV/Å it moved the entropy by up to 6%, and in 17 of those a low mode by 10 to 58%. ", "For a random 30 early molecules of over 35 atoms, a longer search of the gas's shapes, from another seed, gained at most 0.6 kJ/mol (0.3% of the static energy). "], "spin": {"net_unpaired_electrons": "0", "about": "No other spin of the crystal's own molecule was calculated. The monomer's spin was chosen separately."}, "sublimation": [{"change": "Ga3(CH4N)3H6, crystal → Ga3(CH4N)3H6, gas", "static_energy_kJ_per_mol": {"rev-vdW-DF2": 99.2, "r²SCAN-D4": 101.0, "r²SCAN+rVV10": 102.3, "PBE0-D4": 114.0, "range": "14.8 kJ/mol, 14% of their mean size"}, "enthalpy_at_298_K_kJ_per_mol_guessed_as_2RT_less": {"rev-vdW-DF2": 94.2, "r²SCAN-D4": 96.0, "r²SCAN+rVV10": 97.3, "PBE0-D4": 109.0, "range": "14.8 kJ/mol, 15% of their mean size"}}, {"change": "1/3 Ga3(CH4N)3H6, crystal → GaCH6N (the monomer), gas", "static_energy_kJ_per_mol": {"rev-vdW-DF2": 133.7, "r²SCAN-D4": 148.0, "r²SCAN+rVV10": 150.8, "PBE0-D4": 150.8, "range": "17.1 kJ/mol, 12% of their mean size"}, "enthalpy_at_298_K_kJ_per_mol_guessed_as_2RT_less": {"rev-vdW-DF2": 128.7, "r²SCAN-D4": 143.1, "r²SCAN+rVV10": 145.9, "PBE0-D4": 145.8, "range": "17.2 kJ/mol, 12% of their mean size"}}], "parts_of_the_first_static_energy_kJ_per_mol": {"parting_the_rigid_molecules_in_rev-vdW-DF2": 102.7, "their_relaxing_in_the_gas_in_rev-vdW-DF2": -3.5, "the_D4_term_of_r²SCAN-D4": 53.2, "the_D4_term_of_PBE0-D4": 93.8}, "in_rev-vdW-DF2": {"mean_bonds_Å": {"measured": {"Ga–N": 1.986}, "relaxed_crystal": {"Ga–N": 2.003}, "gas": {"Ga–N": 2.016}}, "crystal": {"density_g_per_cm3": 1.819, "short_contacts_between_molecules_Å": {"H···H": 1.86, "N···H": 2.78, "C···H": 3.11, "Ga···Ga": 4.33}, "space_group": "Pna2_1", "hall_symbol": "P 2c -2n", "cell_Å_and_degrees": [24.548, 5.274, 8.615, 90.0, 90.0, 90.0], "fractional_sites": "Ga 0.5831 0.7786 0.8259; Ga 0.5774 0.9458 0.4502; Ga 0.6967 0.8718 0.6265; N 0.5359 0.8565 0.6420; N 0.6460 0.0094 0.7896; N 0.6433 0.7268 0.4729; C 0.4969 0.6458 0.6146; C 0.6757 0.0689 0.9353; C 0.6696 0.6768 0.3204; H 0.4681 0.6934 0.5207; H 0.5196 0.4747 0.5802; H 0.4733 0.6008 0.7200; H 0.7060 0.2201 0.9157; H 0.6972 0.8986 0.9766; H 0.6476 0.1331 0.0274; H 0.7013 0.5300 0.3312; H 0.6888 0.8520 0.2774; H 0.6395 0.6121 0.2336; H 0.5129 0.0125 0.6726; H 0.6301 0.1785 0.7500; H 0.6300 0.5543 0.5144; H 0.5532 0.8575 0.9796; H 0.6029 0.4973 0.8002; H 0.5449 0.8480 0.3049; H 0.5964 0.2306 0.4648; H 0.7287 0.6497 0.7069; H 0.7252 0.0994 0.5410"}, "gas": {"Ga3(CH4N)3H6": {"search": "The learned potential OrbMol-v2 relaxed 16 shaken starts, with any groups turned, and no other isomer tried. DFT relaxed the shape that it has in the crystal's start, and the potential's lowest. They ended within 0.3 kJ/mol.", "ligand_atoms_at_bonding_distance": "Ga has 2 H and 2 N (×3)", "dipole_D": 1.68, "structure_Å": "Ga -0.496 1.697 -0.743; Ga -0.234 -1.670 -0.913; Ga 0.979 -0.014 1.728; N -0.934 0.013 -1.776; N 1.242 1.187 0.127; N -0.494 -1.199 1.024; C -2.386 -0.045 -2.077; C 2.027 2.391 0.496; C -0.641 -2.414 1.864; H -2.636 -0.926 -2.688; H -2.947 -0.116 -1.134; H -2.728 0.861 -2.604; H 2.998 2.117 0.941; H 1.466 2.973 1.241; H 2.210 3.037 -0.378; H -0.826 -2.153 2.919; H 0.290 -2.998 1.818; H -1.465 -3.053 1.508; H -0.435 0.095 -2.669; H 1.789 0.643 -0.550; H -1.360 -0.653 1.101; H -0.201 2.836 -1.779; H -1.589 1.783 0.378; H -1.221 -2.837 -1.256; H 1.309 -1.693 -1.199; H 0.394 0.893 2.862; H 2.241 -0.928 1.882"}, "GaCH6N (the monomer)": {"search": "The learned potential OrbMol-v2 relaxed 32 shaken starts, with its groups turned and its ligands swung about the metal. DFT relaxed the shape that it has in the crystal's start, and the potential's lowest. They ended within 0.3 kJ/mol.", "net_unpaired_electrons": 0, "ligand_atoms_at_bonding_distance": "Ga has 2 H and 1 N", "dipole_D": 1.01, "structure_Å": "Ga -0.539 -0.428 -0.001; N 0.677 0.871 0.372; C 1.897 1.180 -0.358; H 0.525 1.476 1.177; H -1.750 -0.520 0.962; H -0.210 -1.291 -1.249; H 1.894 2.210 -0.759; H 1.999 0.493 -1.211; H 2.799 1.067 0.269"}}}, "run_times": ["r²SCAN single point on a molecule, to choose its spin, in VASP, 2 runs (9 to 27 atoms): 29 to 52 s each on 16 vCPUs (AMD EPYC).", "rev-vdW-DF2 relaxation of a crystal and its cell in VASP (108 atoms): 466 s on 16 vCPUs (AMD EPYC).", "single points on a crystal, up to r²SCAN+rVV10, in VASP (108 atoms): 651 s on 16 vCPUs (AMD EPYC).", "single points on a crystal, up to PBE0, in VASP (108 atoms): 3,061 s on 16 vCPUs (AMD EPYC).", "rev-vdW-DF2 single point on a molecule in its crystal's shape, in VASP (27 atoms): 62 s on 16 vCPUs (AMD EPYC).", "a search of a molecule's shapes, with the learned potential OrbMol-v2, 2 runs (9 to 27 atoms): 27 to 32 s each on 8 vCPUs (AMD EPYC, Intel Xeon).", "rev-vdW-DF2 relaxation of a molecule in VASP, 4 runs (9 to 27 atoms): 169 to 479 s each on 16 vCPUs (AMD EPYC).", "single points on a molecule, up to r²SCAN+rVV10, in VASP, 2 runs (9 to 27 atoms): 156 to 283 s each on 16 vCPUs (AMD EPYC).", "single points on a molecule, up to PBE0, in VASP, 2 runs (9 to 27 atoms): 95 to 118 s each on 16 vCPUs (AMD EPYC)."]}